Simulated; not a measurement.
{"formula": "Cs2AuNbS4", "space_group": "Fddd", "property": "electric field gradients and quadrupole couplings", "method": {"name": "r²SCAN+rVV10", "program": "dft", "known_error": "These runs use's own PAW data, which differ from the ground state's."}, "notes": ["The gradients are for atoms at rest. Vzz is the tensor's principal value of largest size. A coupling is the size of eQVzz/h, for the isotope's tabulated quadrupole moment Q (Stone, IAEA, INDC(NDS)-0833, 2021).", "Spin–orbit coupling is left out, which can move the gradients at and beside Au. In our tests it moved some heavy elements' by next to nothing, and Bi's in Bi₂Se₃ by over half.", "The remaining notes are on the crystal's structure and ground state.", "The gap in r²SCAN+rVV10 is typically 20 to 30% too narrow, by our tests."], "caution": "Some of these results are doubtful; see the notes after them.", "values": {"sites": {"Cs": {"Vzz_1e21_V_per_m2": 5.93, "asymmetry": 0.98, "isotope": "133Cs", "quadrupole_coupling_size_MHz": 0.492, "highest_NQR_line_MHz": 0.094}, "Au": {"Vzz_1e21_V_per_m2": -14.2, "asymmetry": 0.17, "Vzz_axis": "along a", "isotope": "197Au", "quadrupole_coupling_size_MHz": 188, "highest_NQR_line_MHz": 94.3}, "Nb": {"Vzz_1e21_V_per_m2": -2.68, "asymmetry": 0.89, "isotope": "93Nb", "quadrupole_coupling_size_MHz": 20.8, "highest_NQR_line_MHz": 3.23}, "S": {"Vzz_1e21_V_per_m2": 7.66, "asymmetry": 0.43, "isotope": "33S", "quadrupole_coupling_size_MHz": 12.9, "highest_NQR_line_MHz": 6.62}}}, "structure": {"origin_choice": 2, "cell": {"a": 5.813, "b": 14.059, "c": 24.07}, "sites": [["Cs", "16g", 0.125, 0.125, 0.3011], ["Au", "8a", 0.125, 0.125, 0.125], ["Nb", "8b", 0.125, 0.125, 0.625], ["S", "32h", 0.0974, 0.2771, 0.8201]], "relaxed_in": "r²SCAN+rVV10", "starting_structure": "a calculated one from the Alexandria database"}, "ground_state": {"method": "r²SCAN+rVV10", "program": "dft", "energy_above_hull_meV_per_atom": 14, "magnetic_order": "none"}, "notes_on_the_results": {"notes": ["By Löwdin's projections in the DFT code, Au's d orbitals hold 9.64 electrons, and dxy + dx²−y² − (dxz + dyz)/2 − dz² is +0.06, with z along the axis of Vzz. These counts move charge from anions to cations, so they compare only between sites with like neighbours, and to about 0.03 electron. A positive imbalance makes Vzz more positive, but uneven p orbitals, which aren't counted, often outweigh it.", "The gradient at Au is less sure than the known error says. Those of linear gold(I) were 11 to 38% too small, and those of square-planar gold(III) up to 1.9 mm/s off, most of all where the measured one is near zero.", "Where the asymmetry is near 1, Vzz's sign and axis say little."]}, "run_times": {"this_property": ["r²SCAN+rVV10 single point with electric field gradients (16 atoms, 80 k-points): 94 s on 4 vCPUs (Intel Xeon).", "r²SCAN+rVV10 single point (16 atoms, 80 k-points): 26 s on 16 vCPUs (Intel Xeon).", "Together these used 13 vCPU-minutes."]}}